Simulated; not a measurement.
{"reaction": "[Mn(SO₄)(H₂O)₅] + SO₄²⁻ ⇌ [Mn(SO₄)₂(H₂O)₄]²⁻ + H₂O", "what": "Binding of SO₄²⁻, to give Mn(II) with 2 × sulfate, at a net charge of −2", "ligand": {"name": "sulfate", "as_a_neutral_molecule": "H₂SO₄", "SMILES_without_its_movable_protons,_and_with_its_donors_numbered": "[O-:1]S([O-:2])(=[O:3])=[O:4]"}, "about": "An equilibrium in water at 25 °C and infinite dilution, of the sort that decides what wet etches, cleans and polishes dissolve and keep in solution. A complex here has one central atom, and is given in its lowest form found, with whatever number of bound waters that has. Ions and ligands are crossed to fill series, so many of these species would really precipitate, polymerise or react further, or form too slowly to be seen, and none of that is considered.", "series": ["Binding of SO₄²⁻, to give M(II) with 2 × sulfate, at a net charge of −2", "Binding of L, with a charge of −2, to give Mn(II) with 2 × L, at a net charge of −2", "Binding of SO₄²⁻, to give Mn(II) with n × sulfate, at a net charge of +2 − 2n"], "method": {"solvent": "There are two models of the water, both inside a continuum. The fuller one gives each solute 12 explicit outer waters, beyond any that are bound to its centre. The other has no outer waters. The continuum has no hydrogen bonds, and hydrates small or highly charged ions too weakly, so without outer waters a reaction that neutralises charge is often too favourable by many powers of ten.", "structures": "The learned potential OrbMol-v2, with a cheap continuum and corrections from DFT, searched the number of bound waters, the donors, the protons' places, the shape and the conformation. The lowest forms were then relaxed in B3LYP-D4 by PySCF, in C-PCM water with SMD's radii, with def2-SVP on H to F, def2-TZVP on heavier atoms (less the main groups' f functions), and diffuse functions on N, chalcogens and halogens. They were ranked by their free energy in ωB97M-V, the main method, less 8 kJ/mol for each bound water, which is our estimate of its gain from outer waters. The lowest was given outer waters, as were any close second and any likely form with one or two more bound waters, which may last only among outer ones. The lowest of those was then taken, by that method and the potential's vibrations, or by DFT's own where those were in doubt. It's used in every method. The model with no outer waters uses the form from which that cluster was begun, which needn't be its own lowest. Except under its clusters, a species is described below as it is with no outer waters.", "outer_waters": "The learned potential searched about 250 arrangements of the outer waters on that form, and B3LYP-D4 relaxed the whole of the likeliest cluster in which the solute keeps its protons and ligands. Its vibrations are from one-sided differences of DFT's forces, less the potential's estimate of their anharmonic error. A solute X has the chemical potential of X(H₂O)₁₂, less that of (H₂O)₁₂ at a twelfth of the liquid's concentration. One minimum so stands for the liquid's many arrangements. Bound waters may come off as it relaxes, which leaves more than 12 outer ones, and those further ones are subtracted at water's own chemical potential. The solute's conformation isn't searched again among the waters, so it may keep an inner hydrogen bond that they would really open. A free ligand, or an ion with only water's ligands, usually has the mean of two or three independent searches. Any CCSD(T) value with outer waters is ωB97M-V's, plus what CCSD(T) changes in the reaction without them, in which each proton is for this counted as H₃O⁺ less H₂O. There is none if a species has another form among the waters.", "free_energies": "All methods share the terms for nuclear motion: a rigid rotor with B3LYP-D4's unscaled harmonic vibrations, from differences of its forces, with Grimme's free-rotor entropy for modes under about 100 cm⁻¹. Small imaginary wavenumbers, which waters' nearly free turns often give, count as real. The terms include the spin's multiplicity and the symmetry number, which for a complex and its clusters is that of its donors on the nearest ideal polyhedron, halved if it's chiral and its ligand isn't. A linear complex has the whole molecule's, if that is larger. Other forms, conformers and orbital degeneracy aren't counted. Solutes are at 1 mol/L, and water is the pure liquid.", "stand_ins": "So it searched again, with a closed-shell element standing in for the centre, for the forms and outer waters of [Mn(SO₄)₂(H₂O)₄]²⁻. DFT relaxed both results with the real element, and the second was taken if it was clearly lower or a new form.", "energies": "Final energies are single points by PySCF, in the def2-TZVPD basis with density fitting, in SMD's continuum of water at 25 °C, with SMD18's radii for Br and I and at least 2 Å for each metal. Elements past Kr have def2's scalar-relativistic core potentials, and there is no other relativity, no spin–orbit coupling and no counterpoise correction. The second continuum is C-PCM, with 1.2 times the van der Waals radii (1.32 Å for H, and at least 2.4 Å for metals) and no surface tensions. The values in a vacuum are on the same structures. There most ions with two or more negative charges don't bind their last electrons, which only the basis holds in. Open shells are unrestricted. Several fillings of the centre's open shell were tried where its levels lie close.", "water": "With outer waters, a water molecule's chemical potential is the step from (H₂O)₁₂ to (H₂O)₁₃, by the means of about 16 searches of each. Without them, it's that of one molecule in the continuum, at 55.34 mol/L.", "properties": "Charges, spins and Wiberg's bond orders are of ωB97M-V's orbitals in SMD, in intrinsic atomic orbitals that are built on the free atoms' Hartree–Fock orbitals. The frontier levels are that calculation's too, where the lowest empty one is often a diffuse state, and the dipole is about the centre of mass.", "tests": "Of 464 species that were searched again with twice the starts, 13 came out over 14 kJ/mol lower with outer waters, which is 2.5 powers of ten in a constant, and 13 as much higher. The largest fall was 25 kJ/mol. Of 925 searches of outer waters on ions that had several, 1 ended over 25 kJ/mol above their middle one, or the lower of two. Such a stray is left out, but wouldn't be noticed in a complex with a ligand, which nearly always has only one. In 189 reactions with no outer waters, ωB97M-V/def2-QZVPPD was 2.9 kJ/mol from the main method on average (4.2% of their free energies' mean size). In 189 reactions with no outer waters, ωB97M-V by Psi4 was 0.9 kJ/mol from the main method on average (1.3% of their free energies' mean size).", "runs": "The runs below include those on rival forms, whose warnings needn't apply to the forms that are used."}, "results": [{"model": "with 12 outer waters", "equation": "[Mn(SO₄)(H₂O)₅] + SO₄²⁻ ⇌ [Mn(SO₄)₂(H₂O)₄]²⁻ + H₂O", "known_error": "Against 553 binding constants that were measured, or follow from measured constants, ωB97M-V's values with 12 outer waters were 2.5 powers of ten off on average (50% of their mean size), with a mean error of +1.8. The other methods' average misses were: PBE0-D3(BJ) 3.3, r²SCAN-D4 2.9, CCSD(T) 2.5 (on 131). Between like-charged cases that differ only in the ion or the ligand, the 2741 changes were off by 67% of their measured mean size, and 92% of the 1754 of a power of ten or more had the right sign. Within one oxidation state, the 2708 changes were off by 67% of their measured mean size, and 92% of the 1736 of a power of ten or more had the right sign. The check of ωB97M-V, whose marks were 2 powers of ten, 50% and 85%, was missed. For the 270 with a ligand that we class, like this one, as binding by one donor, the mean error was +0.3, with a standard deviation of 1.9. For the 9 with this case's charges, the mean error was +1.2, with a standard deviation of 2.5. For the 22 with this ion, the mean error was +1.9, with a standard deviation of 3.3. For the 24 with this ligand, the mean error was +0.9, with a standard deviation of 1.7.", "scatter": "Independent searches of one solute's outer waters scatter by about 6 kJ/mol, which here is a standard deviation of about 1.5 in the value.", "log₁₀ K of binding": {"ωB97M-V": -0.1, "PBE0-D3(BJ)": -0.1, "r²SCAN-D4": -0.3}, "agreement": "The 3 methods agree in sign, and span 0.2. They share the structures and the model of the water, whose errors aren't in that spread."}, {"model": "with no outer waters", "equation": "[Mn(SO₄)(H₂O)₅] + SO₄²⁻ ⇌ [Mn(SO₄)₂(H₂O)₄]²⁻ + H₂O", "known_error": "Against 553 binding constants that were measured, or follow from measured constants, ωB97M-V's values with no outer waters were 9.3 powers of ten off on average (185% of their mean size), with a mean error of +9.3. The other methods' average misses were: PBE0-D3(BJ) 10.0, r²SCAN-D4 10.1, LC-ωPBE-D3(BJ) 10.4, CCSD(T) 9.1 (on 188). Between like-charged cases that differ only in the ion or the ligand, the 2741 changes were off by 121% of their measured mean size, and 93% of the 1754 of a power of ten or more had the right sign. Within one oxidation state, the 2708 changes were off by 120% of their measured mean size, and 93% of the 1736 of a power of ten or more had the right sign. The check of ωB97M-V, whose marks were 2 powers of ten, 50% and 85%, was missed. For the 270 with a ligand that we class, like this one, as binding by one donor, the mean error was +6.9, with a standard deviation of 5.1. For the 9 with this case's charges, the mean error was +9.2, with a standard deviation of 4.6. For the 22 with this ion, the mean error was +7.7, with a standard deviation of 5.3. For the 24 with this ligand, the mean error was +8.6, with a standard deviation of 3.5.", "log₁₀ K of binding": {"ωB97M-V": 6.9, "PBE0-D3(BJ)": 7.7, "r²SCAN-D4": 8.4, "LC-ωPBE-D3(BJ)": 6.9}, "agreement": "The 4 methods agree in sign, and span 1.5, or 22% of ωB97M-V's value. They share the structures and the model of the water, whose errors aren't in that spread.", "in_another_continuum": {"ωB97M-V in C-PCM": 11.6}}], "free_energy's_parts_kJ_per_mol": {"ωB97M-V energy in a vacuum": -517.0, "ωB97M-V SMD solvation": 450.5, "B3LYP-D4 nuclear motion, with spin and symmetry": 27.2, "total with no outer waters": -39.2, "ωB97M-V change to the model with outer waters": 39.9, "total with 12 outer waters": 0.6}, "species": [{"species": "[Mn(SO₄)(H₂O)₅]", "spin": "sextet", "spins_tried": ["sextet"], "ωB97M-V_⟨S²⟩": 8.752, "coordination_number": 6, "shape": "octahedral", "opposite_each_other": ["H₂O and H₂O", "H₂O and H₂O", "H₂O and sulfuryl O of SO₄"], "bonds_to_the_centre": [{"donor": "sulfuryl O of SO₄", "B3LYP-D4_lengths_Å": [2.137], "ωB97M-V_bond_orders": [0.2]}, {"donor": "H₂O", "B3LYP-D4_lengths_Å": [2.223, 2.225, 2.227, 2.228, 2.237], "ωB97M-V_bond_orders": [0.15, 0.14, 0.14, 0.15, 0.15]}], "ωB97M-V_charges_e": {"Mn": 1.46, "SO₄": -1.7, "H₂O, on average": 0.05}, "ωB97M-V_spin_on_the_centre": 4.8, "most_positive_proton": {"on": "O", "ωB97M-V_charge_e": 0.434, "B3LYP-D4_bond_length_Å": 0.971}, "ωB97M-V_levels_eV": {"highest filled": -9.227, "lowest empty": 0.468}, "ωB97M-V_dipole_D": 29.14, "ωB97M-V_SMD_solvation_energy_kJ_per_mol": -353.0, "B3LYP-D4_zero_point_energy_kJ_per_mol": 362.1, "symmetry_number": 4, "searched": {"relaxations by the learned potential": 660, "constitutions ranked by DFT": 56, "forms that DFT began to relax": 12}, "other_forms": [{"form": "[Mn(SO₄)(H₂O)₄]", "spin": "sextet", "shape": "octahedral", "donors": {"sulfuryl O of SO₄": 2, "H₂O": 4}, "free_energy_above_it_with_no_outer_waters_kJ_per_mol": {"ωB97M-V": 7.6, "PBE0-D3(BJ)": 10.3, "r²SCAN-D4": 11.4, "LC-ωPBE-D3(BJ)": 5.9}}, {"form": "[Mn(SO₄)(H₂O)₄]", "spin": "sextet", "shape": "trigonal bipyramidal", "donors": {"sulfuryl O of SO₄": 1, "H₂O": 4}, "free_energy_above_it_with_no_outer_waters_kJ_per_mol": {"ωB97M-V": 17.5, "PBE0-D3(BJ)": 13.1, "r²SCAN-D4": 16.8, "LC-ωPBE-D3(BJ)": 11.9}}], "its_clusters_with_outer_waters": [{"hydrogen_bonds_given_to_the_outer_waters": 8, "hydrogen_bonds_taken_from_them": 6, "ωB97M-V_charge_on_them_e": 0.17, "B3LYP-D4_bonds_to_the_centre_Å": {"sulfuryl O of SO₄": [2.159], "H₂O": [2.189, 2.197, 2.226, 2.259, 2.291]}, "ωB97M-V_chemical_potential_less_that_with_no_outer_waters_kJ_per_mol": -18.1}]}, {"species": "SO₄²⁻", "spin": "singlet", "ωB97M-V_most_negative_donor's_charge_e": -1.14, "ωB97M-V_levels_eV": {"highest filled": -9.054, "lowest empty": 1.174}, "ωB97M-V_dipole_D": 0.01, "ωB97M-V_SMD_solvation_energy_kJ_per_mol": -984.4, "B3LYP-D4_zero_point_energy_kJ_per_mol": 39.5, "symmetry_number": 12, "searched": {"relaxations by the learned potential": 176, "constitutions ranked by DFT": 1, "forms that DFT began to relax": 1}, "its_clusters_with_outer_waters": [{"hydrogen_bonds_given_to_the_outer_waters": 0, "hydrogen_bonds_taken_from_them": 10, "ωB97M-V_charge_on_them_e": -0.57, "ωB97M-V_chemical_potential_less_that_with_no_outer_waters_kJ_per_mol": -30.4}, {"hydrogen_bonds_given_to_the_outer_waters": 0, "hydrogen_bonds_taken_from_them": 9, "ωB97M-V_charge_on_them_e": -0.55, "ωB97M-V_chemical_potential_less_that_with_no_outer_waters_kJ_per_mol": -24.2}, {"hydrogen_bonds_given_to_the_outer_waters": 0, "hydrogen_bonds_taken_from_them": 10, "ωB97M-V_charge_on_them_e": -0.57, "ωB97M-V_chemical_potential_less_that_with_no_outer_waters_kJ_per_mol": -30.1}]}, {"species": "[Mn(SO₄)₂(H₂O)₄]²⁻", "spin": "sextet", "spins_tried": ["sextet"], "ωB97M-V_⟨S²⟩": 8.752, "coordination_number": 6, "shape": "octahedral", "opposite_each_other": ["H₂O and H₂O", "H₂O and sulfuryl O of SO₄", "H₂O and sulfuryl O of SO₄"], "bonds_to_the_centre": [{"donor": "sulfuryl O of SO₄", "B3LYP-D4_lengths_Å": [2.148, 2.154], "ωB97M-V_bond_orders": [0.19, 0.19]}, {"donor": "H₂O", "B3LYP-D4_lengths_Å": [2.242, 2.25, 2.251, 2.251], "ωB97M-V_bond_orders": [0.14, 0.14, 0.14, 0.14]}], "ωB97M-V_charges_e": {"Mn": 1.44, "SO₄, on average": -1.71, "H₂O, on average": -0.01}, "ωB97M-V_spin_on_the_centre": 4.79, "most_positive_proton": {"on": "O", "ωB97M-V_charge_e": 0.42, "B3LYP-D4_bond_length_Å": 0.969}, "ωB97M-V_levels_eV": {"highest filled": -8.92, "lowest empty": 0.696}, "ωB97M-V_dipole_D": 18.61, "ωB97M-V_SMD_solvation_energy_kJ_per_mol": -856.0, "B3LYP-D4_zero_point_energy_kJ_per_mol": 348.8, "symmetry_number": 2, "searched": {"relaxations by the learned potential": 616, "constitutions ranked by DFT": 61, "forms that DFT began to relax": 18}, "other_forms": [{"form": "[Mn(SO₄)₂(H₂O)₃]²⁻", "spin": "sextet", "shape": "octahedral", "donors": {"sulfuryl O of SO₄": 3, "H₂O": 3}, "free_energy_above_it_with_no_outer_waters_kJ_per_mol": {"ωB97M-V": 4.6, "PBE0-D3(BJ)": 7.0, "r²SCAN-D4": 7.9, "LC-ωPBE-D3(BJ)": 2.9}}], "B3LYP-D4_harmonic_wavenumbers_cm⁻¹": "24 34 36 64 69 94 105 110 119 125 157 174 184 198 202 228 232 255 268 279 292 347 351 356 363 433 435 441 442 512 517 520 530 576 577 587 589 602 603 859 868 883 895 939 946 988 1000 1037 1038 1122 1124 1588 1590 1592 1594 3235 3240 3257 3260 3805 3808 3808 3809", "B3LYP-D4_atoms_Å": "Mn 0.000 0.000 0.000; O 0.592 1.968 0.645; S -0.231 3.229 0.526; O 0.497 4.350 1.132; O -0.483 3.474 -0.923; O -1.529 2.997 1.224; O 1.925 -0.622 -0.723; S 2.532 -1.999 -0.600; O 2.645 -2.319 0.852; O 3.850 -2.013 -1.246; O 1.608 -2.970 -1.253; O -0.818 -1.926 -0.826; O -2.039 0.399 0.866; O 0.593 -0.976 1.940; O -0.593 0.989 -1.923; H -0.069 -1.569 2.327; H -1.338 -2.454 -0.201; H -1.474 0.760 -2.257; H -2.222 -0.070 1.694; H 1.366 -1.554 1.695; H -0.623 1.961 -1.713; H -1.996 1.366 1.101; H -0.003 -2.463 -1.025", "its_clusters_with_outer_waters": [{"hydrogen_bonds_given_to_the_outer_waters": 5, "hydrogen_bonds_taken_from_them": 12, "ωB97M-V_charge_on_them_e": -0.36, "B3LYP-D4_bonds_to_the_centre_Å": {"sulfuryl O of SO₄": [2.149, 2.161], "H₂O": [2.203, 2.238, 2.269, 2.299]}, "ωB97M-V_chemical_potential_less_that_with_no_outer_waters_kJ_per_mol": -15.5}], "the_first_cluster's_B3LYP-D4_atoms_Å": "Mn 0.000 0.000 0.000; O 0.714 2.020 0.283; S 0.039 3.307 -0.125; O 0.829 4.440 0.403; O -0.056 3.350 -1.596; O -1.325 3.319 0.479; O 1.935 -0.717 -0.602; S 2.485 -2.087 -0.813; O 2.860 -2.662 0.513; O 3.677 -2.008 -1.681; O 1.440 -2.943 -1.438; O -0.940 -1.948 -0.578; O -2.108 0.726 0.559; O 0.226 -0.692 2.080; O -0.468 0.648 -2.123; H -0.498 -0.355 2.663; H -1.651 -1.774 -1.223; H -1.409 0.422 -2.286; H -2.246 0.549 1.516; H 0.230 -1.683 2.138; H -0.404 1.629 -2.151; H -2.008 1.710 0.509; H -0.228 -2.451 -1.037; O 3.168 1.841 1.625; H 2.371 1.884 1.056; H 3.187 0.910 1.948; O -0.577 6.228 2.084; H -0.924 5.599 2.736; H -0.107 5.655 1.443; O 3.962 -5.273 0.318; H 3.557 -4.396 0.485; H 4.273 -5.191 -0.610; O -1.068 3.128 3.283; H -1.240 3.246 2.322; H -0.094 3.246 3.356; O 3.173 -2.134 -4.469; H 2.751 -3.012 -4.451; H 3.378 -1.980 -3.523; O -3.003 -0.429 -1.800; H -3.906 -0.332 -2.135; H -2.985 0.001 -0.917; O 0.667 -3.359 2.061; H 0.044 -3.855 1.509; H 1.459 -3.222 1.491; O 4.677 -4.605 -2.349; H 4.518 -3.666 -2.117; H 3.855 -4.838 -2.830; O 1.684 3.732 3.067; H 2.270 2.994 2.786; H 1.453 4.143 2.210; O -1.835 0.540 3.313; H -1.559 1.489 3.431; H -2.349 0.295 4.097; O 2.985 -0.760 2.595; H 2.011 -0.647 2.614; H 3.103 -1.415 1.875; O 2.103 -4.650 -3.485; H 1.463 -5.370 -3.588; H 1.780 -4.105 -2.728"}], "run_times": ["a search by a learned potential (OrbMol-v2, with a cheap continuum), with single points by B3LYP-D4 in C-PCM water in PySCF (21 atoms): 211 s on 16 vCPUs (Intel Xeon).", "relaxation of the likeliest forms by B3LYP-D4 in C-PCM water, in PySCF, 4 runs (21 to 23 atoms): 149 to 1,318 s each on 16 vCPUs (AMD EPYC, Intel Xeon).", "a search by a learned potential (OrbMol-v2, with a cheap continuum), with single points and forces by B3LYP-D4 in C-PCM water in PySCF, 3 runs (21 to 23 atoms): 492 to 1,058 s each on 16 vCPUs (AMD EPYC, Intel Xeon).", "relaxation of the likeliest forms by B3LYP-D4 in C-PCM water, in PySCF (18 atoms): 332 s on 8 vCPUs (Intel Xeon).", "a search by a learned potential (OrbMol-v2, with a cheap continuum), with single points by B3LYP-D4 in C-PCM water in PySCF, 2 runs (3 to 5 atoms): 18 to 42 s each on 8 vCPUs (AMD EPYC).", "relaxation of the likeliest forms by B3LYP-D4 in C-PCM water, in PySCF, 2 runs (3 to 5 atoms): 17 to 28 s each on 4 vCPUs (AMD EPYC).", "vibrations by B3LYP-D4 in C-PCM water, in PySCF, 2 runs (3 to 5 atoms): 5 to 33 s each on 4 vCPUs (AMD EPYC).", "def2-TZVPD single points in PySCF, in four functionals in SMD water, and in ωB97M-V also in C-PCM and a vacuum, 7 runs (3 to 21 atoms): 11 to 1,088 s each on 4 vCPUs (AMD EPYC).", "vibrations by B3LYP-D4 in C-PCM water, in PySCF, 4 runs (18 to 21 atoms): 365 to 770 s each on 16 vCPUs (AMD EPYC).", "a search of outer waters by a learned potential (OrbMol-v2, with a cheap continuum), 5 runs (41 to 59 atoms): 677 to 1,424 s each on 32 vCPUs (AMD EPYC).", "relaxation with outer waters by B3LYP-D4 in C-PCM water, in PySCF, 3 runs (57 to 59 atoms): 834 to 5,012 s each on 32 vCPUs (AMD EPYC, Intel Xeon).", "vibrations with outer waters by B3LYP-D4 in C-PCM water, in PySCF, 13 runs (41 to 59 atoms): 1,433 to 2,962 s each on 32 vCPUs (AMD EPYC, Intel Xeon).", "def2-TZVPD single points in PySCF, in three functionals in SMD water, 2 runs (57 to 59 atoms): 1,114 to 1,463 s each on 32 vCPUs (AMD EPYC).", "relaxation with outer waters by B3LYP-D4 in C-PCM water, in PySCF, 3 runs (41 atoms): 546 to 850 s each on 16 vCPUs (AMD EPYC, Intel Xeon).", "def2-TZVPD single points in PySCF, in three functionals in SMD water, 3 runs (41 atoms): 486 to 652 s each on 16 vCPUs (AMD EPYC).", "a search by a learned potential (OrbMol-v2, with a cheap continuum and a closed-shell stand-in for the centre), with single points and forces by B3LYP-D4 in C-PCM water in PySCF (23 atoms): 933 s on 16 vCPUs (AMD EPYC).", "def2-TZVPD single points in PySCF, in four functionals in SMD water, and in ωB97M-V also in C-PCM and a vacuum, 5 runs (20 to 23 atoms): 647 to 1,042 s each on 8 vCPUs (AMD EPYC).", "vibrations by B3LYP-D4 in C-PCM water, in PySCF (23 atoms): 1,010 s on 32 vCPUs (Intel Xeon).", "a search of outer waters by a learned potential (OrbMol-v2, with a cheap continuum), with a closed-shell stand-in for the centre (59 atoms): 1,707 s on 32 vCPUs (AMD EPYC)."]}